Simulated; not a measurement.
{"material": "amorphous Sn₇₀Si₃₀ oxide", "family": "amorphous oxide semiconductors", "design": {"base": "Sn", "second": "Si", "second_percent": 30, "third": null, "third_percent": 0, "fourth": null, "fourth_percent": 0}, "nominal_atomic_percent": {"O": 66.67, "Si": 10.0, "Sn": 23.33}, "method": "One cell of this glass, which learned potentials quenched from the melt and DFT then relaxed. One cell's values scatter about the glass's. Springs kept the hot anions from pairing. So fast a quench leaves more disorder than a real glass has, and the composition may really crystallise or unmix. VASP then calculated the cells in r²SCAN+rVV10 at one k-point, without spin. A cell counts as relaxed if no force is over 0.15 eV/Å. A learned potential proposes how the ions follow a strain or a field, and directions in which it slides are pinned. That can leave one cell's modulus a fifth too high. The moduli are Voigt's averages, an upper bound. Neighbours are counted within 1.32 times the cation's usual distance to its three nearest anions, and their means are over the cations. The mean bond length averages each kind of bond's median. The formation energy is from the elements' crystals and molecules, whose runs had their own cutoff and k-meshes, with no correction. The electrons' responses are plain r²SCAN's. ε∞ is from our DFT code, by perturbation theory on a 3×3×3 mesh, with the cells as VASP had relaxed them. The ions' part of κ is VASP's, with Born charges from a finite field at one k-point. The spectrum is VASP's, of independent electrons on a 3×3×3 mesh, with the empty bands raised by HSE06's shift. Tauc's line is fitted where α is 30,000 to 200,000 per cm, and no gap is given where it ends well below the cells' lowest transitions. The index is at 633 nm, from our DFT code's ε∞, with that spectrum's dispersion.", "check_against_measurements": {"summary": "Against measurements on dense films and bulk glasses of oxides and oxynitrides, this method's mean error, and its root-mean-square error in a change, were: density 1% low and 5% (45 cases); Young's modulus 18% low and 21% (29 cases); index 1% high and 3% (34 cases); dielectric constant κ 3% low and 37% (76 cases); Tauc gap 13% low and 23% (31 cases, and 1 with no value). Over amorphous materials of all sorts, they were 1% high and 2% for 50 bond lengths, and 1% high and 13% for 53 coordination numbers. No formation energy or thermal conductivity was compared. Those cases had ε∞ from VASP's finite field at one k-point, so the index and κ with our DFT code's ε∞ haven't been compared with measurements.", "properties": {"density": {"bar": "met", "least_change_taken_as_resolved": "12%"}, "Young's modulus": {"bar": "missed, with an error in a change of 21% (23% among films), against a bar of 11% and 64% for predicting no change", "least_change_taken_as_resolved": "26%"}, "refractive index": {"bar": "missed, with an error in a change of 4.1% among films, against a bar of 3.5% and 19% for predicting no change", "least_change_taken_as_resolved": "7%"}, "dielectric constant κ": {"bar": "missed, with an error in a change of 37% (45% among films), against a bar of 15% and 90% for predicting no change", "least_change_taken_as_resolved": "57%"}, "mean bond length": {"bar": "missed, with an error in a change of 2.7% among films, against a bar of 2% and 22% for predicting no change", "least_change_taken_as_resolved": "4%"}, "mean coordination number": {"bar": "missed, with an error in a change of 13% (15% among films), against a bar of 10% and 69% for predicting no change", "least_change_taken_as_resolved": "17%"}}}, "atoms_in_the_cell": {"O": 66, "Si": 10, "Sn": 23}, "density_g_per_cm3": 5.318, "youngs_modulus_gpa": 105.23, "mean_coordination": 5.152, "mean_bond_length_angstrom": 1.957, "formation_energy_ev_per_atom": -2.083, "static_dielectric_constant": 11.722, "refractive_index": 1.929, "bulk_modulus_gpa": 88.213, "shear_modulus_gpa": 40.436, "electronic_dielectric_constant": 3.595, "hse06_gap_between_levels_at_gamma_ev": 2.83, "failures": [], "structure_from_the_learned_potential": {"cubic_cell_side_angstrom": 10.835, "positions_angstrom": {"O": [[8.1, 1.653, 6.024], [1.952, 7.458, 9.025], [8.62, 4.238, 6.516], [6.286, 5.144, 0.692], [0.264, 0.139, 2.197], [3.223, 6.362, 0.925], [7.444, 5.465, 8.67], [3.587, 9.723, 5.304], [6.384, 1.861, 2.629], [5.711, 2.364, 0.11], [4.758, 6.095, 9.344], [7.942, 8.648, 7.511], [2.674, 1.999, 2.53], [4.587, 3.715, 2.157], [1.086, 4.086, 2.902], [8.046, 6.967, 1.499], [3.335, 8.934, 10.793], [4.879, 7.471, 4.411], [10.706, 3.403, 7.315], [8.761, 0.814, 3.571], [0.218, 8.71, 7.268], [2.786, 8.397, 2.528], [7.112, 7.658, 10.079], [6.705, 2.416, 8.146], [4.622, 5.879, 6.572], [7.067, 5.548, 3.443], [8.169, 0.427, 8.742], [4.396, 3.293, 8.054], [8.491, 4.046, 0.999], [9.685, 5.508, 2.853], [5.791, 3.506, 5.774], [3.166, 1.083, 0.203], [6.168, 9.703, 5.44], [0.814, 9.022, 4.161], [10.424, 2.01, 4.822], [8.707, 9.646, 1.256], [8.054, 3.389, 3.983], [5.121, 8.032, 1.694], [3.522, 5.325, 4.218], [8.525, 1.46, 0.574], [8.715, 7.611, 4.039], [1.002, 10.826, 10.477], [2.602, 7.222, 6.058], [4.904, 8.258, 7.771], [2.117, 2.034, 8.374], [1.201, 0.175, 5.618], [9.306, 9.933, 5.597], [4.311, 10.761, 2.598], [9.981, 8.933, 9.564], [2.234, 4.761, 8.056], [9.02, 3.221, 9.505], [0.035, 2.778, 0.556], [0.355, 8.132, 1.581], [6.848, 9.49, 2.91], [10.394, 0.929, 7.656], [10.003, 6.166, 10.293], [10.267, 6.151, 7.329], [4.914, 0.016, 8.944], [2.774, 10.037, 7.737], [7.115, 6.707, 6.142], [3.084, 3.669, 10.306], [10.806, 4.899, 5.134], [6.37, 10.552, 0.471], [1.139, 6.597, 3.553], [2.473, 2.839, 5.524], [4.959, 1.186, 6.454]], "Si": [[8.774, 2.089, 4.649], [5.441, 2.58, 7.065], [3.591, 7.914, 1.155], [1.246, 8.045, 2.911], [3.916, 6.492, 5.234], [8.413, 6.464, 2.983], [9.303, 2.828, 0.199], [0.254, 5.258, 3.592], [2.915, 3.432, 8.68], [10.181, 4.766, 6.599]], "Sn": [[4.547, 1.607, 1.624], [2.967, 10.478, 9.658], [6.496, 1.016, 9.707], [4.765, 10.13, 6.949], [1.094, 1.935, 6.611], [7.613, 0.372, 2.017], [6.88, 8.594, 0.965], [6.768, 3.812, 2.183], [9.496, 9.959, 7.778], [0.036, 7.195, 8.85], [2.796, 3.595, 3.757], [1.365, 1.481, 1.095], [4.917, 9.327, 3.742], [8.087, 5.772, 10.515], [3.303, 6.459, 8.016], [6.461, 7.092, 8.178], [7.793, 8.569, 5.485], [1.811, 9.128, 6.113], [10.598, 10.807, 4.214], [8.796, 2.276, 7.791], [7.103, 4.858, 5.413], [4.379, 4.962, 0.169], [10.515, 9.631, 0.543]]}}, "structure_relaxed_by_dft": {"cubic_cell_side_angstrom": 10.83, "positions_angstrom": {"O": [[8.14, 1.724, 5.968], [1.98, 7.474, 9.031], [8.42, 4.424, 6.253], [6.312, 5.073, 0.742], [0.304, 0.162, 2.163], [3.27, 6.278, 0.953], [7.452, 5.535, 8.699], [3.563, 9.674, 5.293], [6.36, 1.804, 2.594], [5.695, 2.323, 0.056], [4.813, 6.078, 9.352], [7.9, 8.827, 7.587], [2.661, 2.013, 2.438], [4.6, 3.67, 2.172], [1.038, 4.064, 2.912], [7.973, 6.89, 1.625], [3.397, 8.847, 10.824], [4.921, 7.48, 4.417], [10.471, 3.439, 7.222], [8.782, 0.672, 3.629], [0.241, 8.67, 7.274], [2.828, 8.321, 2.569], [7.195, 7.69, 10.177], [6.657, 2.329, 8.066], [4.709, 5.776, 6.405], [7.014, 5.472, 3.633], [8.221, 0.453, 8.8], [4.39, 3.334, 7.98], [8.534, 4.037, 0.999], [9.626, 5.504, 2.942], [5.806, 3.388, 5.668], [3.194, 1.048, 0.131], [6.132, 9.77, 5.466], [0.826, 9.003, 4.142], [10.471, 1.999, 4.763], [8.744, 9.591, 1.351], [8.245, 3.236, 3.644], [5.156, 7.983, 1.743], [3.498, 5.362, 4.1], [8.653, 1.426, 0.649], [8.64, 7.612, 4.132], [1.024, 10.777, 10.426], [2.672, 7.201, 6.079], [4.867, 8.192, 7.783], [2.037, 2.161, 8.271], [1.221, 0.19, 5.623], [9.369, 9.938, 5.649], [4.239, 10.727, 2.573], [10.012, 8.912, 9.573], [2.28, 4.869, 7.99], [8.903, 3.202, 9.504], [0.097, 2.796, 0.399], [0.436, 8.135, 1.532], [6.833, 9.518, 2.97], [10.406, 0.959, 7.651], [10.015, 6.167, 10.329], [10.084, 6.175, 7.382], [4.946, 10.727, 8.943], [2.761, 9.999, 7.75], [7.065, 6.939, 6.289], [3.079, 3.674, 10.24], [0.012, 4.962, 5.188], [6.425, 10.523, 0.483], [1.116, 6.577, 3.539], [2.448, 2.889, 5.458], [4.797, 1.161, 6.452]], "Si": [[8.814, 2.082, 4.565], [5.386, 2.536, 6.997], [3.634, 7.825, 1.2], [1.263, 8.013, 2.896], [3.897, 6.489, 5.15], [8.331, 6.414, 3.133], [9.324, 2.824, 0.185], [0.223, 5.242, 3.621], [2.903, 3.496, 8.603], [9.97, 4.848, 6.529]], "Sn": [[4.555, 1.567, 1.593], [2.986, 10.352, 9.681], [6.49, 0.968, 9.681], [4.72, 10.1, 6.945], [1.021, 2.023, 6.529], [7.655, 0.374, 2.031], [6.925, 8.57, 1.084], [6.829, 3.778, 2.282], [9.569, 9.975, 7.823], [0.068, 7.145, 8.858], [2.8, 3.6, 3.675], [1.382, 1.486, 1.001], [4.897, 9.334, 3.736], [8.11, 5.716, 10.573], [3.4, 6.53, 8.019], [6.58, 7.269, 8.309], [7.791, 8.7, 5.526], [1.794, 9.125, 6.107], [10.643, 10.795, 4.196], [8.763, 2.259, 7.773], [6.653, 5.128, 5.686], [4.424, 4.893, 0.161], [10.517, 9.634, 0.556]]}}, "run_times": ["melt and quench on the learned potential PET-MAD-S 1.6, 6 runs (99 to 102 atoms): 2,658 to 4,437 s each on 16 vCPUs (AMD EPYC, Intel Xeon).", "r²SCAN response to a field in our DFT code, 4 runs (99 to 102 atoms): 25 to 31 s each on one H100."]}